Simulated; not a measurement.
{"formula": "NbC", "space_group": "P6_3/mmc", "property": "relaxed structure and formation energy", "method": {"name": "r²SCAN", "program": "dft", "known_error": "On alloys and other crystals with few anions or none in our tests, it missed measured formation enthalpies by 0.05 eV per atom and volumes by 1.5% on average. Its competing phases and elements may have used any of our builds. Put on one zero, their energies agreed within 0.13 meV per atom in nine of ten, but about one magnetic run in fifty ended in another state."}, "notes": ["A learned potential took the relaxation's first steps, and DFT finished it. No distortion of lower symmetry was looked for, except any that an order of spins or orbitals brings, so the crystal may be unstable against one.", "The hull is built from a list of measured and predicted phases of these elements, in the same method. Most of those were relaxed by a learned potential and then loosely by DFT, which in a few left the potential's cell as it was.", "In our tests the cohesive energies of 22 transition metals missed by 0.4 eV per atom on average, and a compound carries its elements' errors in proportion.", "The states at the Fermi level are averaged over about 0.1 eV.", "A label such as Nb1 counts that element's sites, in the structure's order.", "The formation energy is relative to bcc Nb and graphite."], "structure": {"cell": {"a": 3.152, "c": 15.662}, "sites": [["Nb", "2b", 0, 0, 0.25], ["Nb", "4f", "1/3", "2/3", 0.0838], ["C", "2a", 0, 0, 0], ["C", "4f", "1/3", "2/3", 0.6646]], "relaxed_in": "r²SCAN", "before_relaxation": {"source": "a calculated one from the Open Quantum Materials Database", "space_group": "P6_3/mmc", "cell": {"a": 3.168, "c": 15.723}, "sites": [["Nb", "2b", 0, 0, 0.25], ["Nb", "4f", "1/3", "2/3", 0.0837], ["C", "2a", 0, 0, 0], ["C", "4f", "1/3", "2/3", 0.665]]}}, "values": {"formation_energy_eV_per_atom": -0.619, "energy_above_hull_meV_per_atom": 24, "cohesive_energy_eV_per_atom": 7.64, "band_gap_eV": 0.0, "states_at_fermi_level_per_eV_per_atom": 0.37, "unenhanced_sommerfeld_coefficient_mJ_per_K2_per_mol_of_atoms": 0.87, "density_g_per_cm3": 7.75, "volume_Å3_per_atom": 11.23, "magnetic_order": "none", "dimensions_of_bonding": 3, "is_polar": false, "nearest_neighbours_Å": {"Nb–C": 2.22}, "neighbours": {"Nb1": "6 C at 2.26 Å and 12 Nb (6 at 3.15 and 6 at 3.18 Å) [NbC₆ trigonal prism]", "Nb2": "6 C (3 at 2.22 and 3 at 2.24 Å) and 12 Nb (6 at 3.15, 3 at 3.18 and 3 at 3.19 Å) [NbC₆ octahedron]", "C1": "6 Nb at 2.24 Å", "C2": "6 Nb (3 at 2.22 and 3 at 2.26 Å)"}, "lowest_mixture_of_other_formulas": [{"formula": "Nb6C5", "space_group": "P3_112", "share_of_atoms": 0.917, "formation_energy_eV_per_atom": -0.702, "structure_is_by_analogy": true}, {"formula": "C", "share_of_atoms": 0.083}], "energy_above_that_mixture_meV_per_atom": 24}, "measured": ["Measured on NbC (Fm-3m): Sommerfeld coefficient 1.42 mJ/(K²·mol of atoms) (per mole of metal atoms; nearly stoichiometric, composition closest to 1:1).", "Measured on NbC (Fm-3m): Sommerfeld coefficient 1.5 mJ/(K² mol of atoms) (give or take 0.4, from the normal state's heat capacity, on a pressed powder).", "Measured on NbC (phase not stated): band gap 0 eV (a metal, no gap).", "Measured on NbC (Fm-3m): band gap 0 eV (a metal, no gap).", "Measured on NbC (Fm-3m): cohesive energy 384 kcal/mol.", "Measured on NbC (NaCl type, Fm-3m): cohesive energy 8.16 eV per atom.", "Measured on NbC (cubic, Fm-3m): density 7.82 g/cm³ (298 K).", "Measured on NbC (face-centred cubic, Fm-3m): density 7.8 g/cm³.", "Measured on NbC (face-centred cubic, Fm-3m): density 7.82 g/cm³.", "Measured on NbC (Fm-3m): formation enthalpy -140.45 kJ/mol (298 K).", "Measured on NbC (NaCl type, Fm-3m): formation enthalpy -138.2 kJ/mol.", "Measured on NbC (B1, Fm-3m): formation enthalpy -33.7 kcal/mol (298 K).", "Measured on NbC (Fm-3m): volume 11.16 Å³/atom (diffraction)."], "notes_on_the_results": {"notes": ["Through its 6 C, each Nb shares edges with 12 Nb, and corners with 6 Nb (Nb–C–Nb 179 to 180°).", "Another structure of this formula, a measured one (COD 9008682) in space group Fm-3m, lies 17 meV per atom below the crystal. That structure has a formation energy of −0.636 eV per atom and 11.3 Å³ per atom, and is listed with 2 atoms in its primitive cell. On its own mesh of k-points, that structure's gap is zero in r²SCAN.", "No lower state came from starting with parallel spins."]}, "run_times": {"relaxation_and_ground_state": ["The learned potential PET-MAD, first guess at the structure, which DFT may not use (12 atoms): 17 s on 4 vCPUs (AMD EPYC).", "r²SCAN single point, 5 runs (12 atoms): from 5 s (363 k-points, light settings) to 11 s (363 k-points, spin-polarised, light settings) on 4 vCPUs (AMD EPYC), summing to 43 s.", "r²SCAN relaxation, 2 runs (12 atoms): 6 s (432 k-points, 5 steps) and 9 s (1,024 k-points, 4 steps) on 16 vCPUs (AMD EPYC).", "r²SCAN single point with band energies (12 atoms, 441 k-points, bands at 164 k-points): 7 s on 16 vCPUs (AMD EPYC).", "Together these used 9.9 vCPU-minutes."]}}